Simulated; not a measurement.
{"formula": "AgAuSe", "space_group": "Cmcm", "property": "electronic permittivity and Born charges", "method": {"name": "HSE06 perturbation theory, with the ions held, on the structure from r²SCAN", "program": "dft", "known_error": "In our tests of HSE06 on 19 crystals without moments, the electronic permittivity was typically 2% from the measured one, and at worst 35% too low."}, "notes": ["The indices and the reflectance, at normal incidence, hold well below the gap and above the vibrations, and the polarisability is by Clausius and Mossotti's relation. A single permittivity is a mean over directions, and the single index and the reflectance follow from the mean electronic permittivity. The principal indices are listed lowest first, and the birefringence is their spread.", "Tensors have x along a and y in the plane of a and b, and a Born tensor is that of the atom at its site's listed position, with a row for each direction of the field.", "The structure's stability wasn't tested in HSE06.", "The values leave out spin–orbit coupling.", "The remaining notes are on the crystal's structure and ground state.", "r²SCAN puts Cu's and Ag's filled d levels too high, so such a compound's gap is typically 0.6 to 1.1 eV too narrow, and can close."], "caution": "Some of these results are doubtful; see the notes after them.", "structure": {"cell": {"a": 4.632, "b": 8.324, "c": 7.41}, "sites": [["Ag", "4c", 0, 0.4753, 0.25], ["Au", "4a", 0, 0, 0], ["Se", "4c", 0, 0.8076, 0.25]], "relaxed_in": "r²SCAN", "starting_structure": "a calculated one from the Alexandria database"}, "values": {"electronic_permittivity": 7.99, "refractive_index": 2.83, "principal_refractive_indices": [2.793, 2.803, 2.886], "birefringence": 0.093, "reflectance_below_the_gap": 0.228, "electronic_polarisability_Å3_per_formula_unit": 11.9, "electronic_permittivity_tensor": [[7.86, 0, 0], [0, 7.8, 0], [0, 0, 8.33]], "born_charges_e": [{"site": "Ag", "mean": 1.15, "tensor": [[1.46, 0, 0], [0, 1.41, 0], [0, 0, 0.58]]}, {"site": "Au", "mean": 0.22, "tensor": [[-0.46, 0, 0], [0, 0.25, -0.74], [0, -0.84, 0.88]]}, {"site": "Se", "mean": -1.37, "tensor": [[-1.01, 0, 0], [0, -1.66, 0], [0, 0, -1.46]]}]}, "ground_state": {"method": "r²SCAN", "program": "dft", "energy_above_hull_meV_per_atom": 22, "magnetic_order": "none"}, "notes_on_the_results": {"notes": ["Where the gap without exact exchange is narrow or closed, as it is here, HSE06's electronic permittivity can be far off.", "The remaining notes are on the crystal's structure and ground state.", "Another structure of this formula, one from Alexandria in space group C2/m, lies 15 meV per atom below the crystal."]}, "run_times": {"this_property": ["HSE06 single point (6 atoms, 75 k-points): 16 s on 16 vCPUs (Intel Xeon).", "HSE06 DFPT permittivity and Born charges with their ground state (6 atoms, 75 k-points, 384-point k-mesh for the field's response in a reduced basis, 1,152-point k-mesh for the sum of the electric susceptibility, 18-point k-mesh for the exact exchange in that response): 21 min on 16 vCPUs (Intel Xeon).", "Together these used 5.8 vCPU-hours."]}}